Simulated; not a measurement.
{"formula": "Y2Co3CuGe4", "space_group": "P-4m2", "property": "magnetic ground state among collinear orders", "method": {"name": "r²SCAN", "program": "dft", "known_error": "On metals of V to Ni other than oxides and halides in our tests, it told rightly whether a magnet has a net moment or is an antiferromagnet in 82 of 96, made strong magnets' net moments 14% too large on average, and gave moments to 13 of 22 that have no magnetic order. Its competing phases and elements may have used any of our builds. Put on one zero, their energies agreed within 0.13 meV per atom in nine of ten, but about one magnetic run in fifty ended in another state."}, "notes": ["The moments are spins alone, and a site's is that within a sphere whose radius is about 0.4 of its atom's shortest bond.", "A label such as Co1 counts that element's sites, in the structure's order.", "r²SCAN puts the magnetic metals Cr, Fe and Co too low in energy beside many of their compounds, so one that has been made can seem unstable, most of all where that element is among its competing phases.", "Plain r²SCAN's moments in the antiferromagnetic metals that we tested were about right where the measured ones are large, but 1 to 2 μB too high where those are about 2 μB or less. Plain r²SCAN also gives moments, small or large, to many metals that have no magnetic order."], "caution": "Some of these results are doubtful; see the notes after them.", "values": {"magnetic_order": "antiferromagnetic", "kind_of_order_is_decided_in_this_method": true, "net_moment_μB_per_formula_unit": 0.0, "site_moments_μB": {"Co1": [1.57, -1.57]}, "list_of_orders": [{"order": "the ground state's order (spins opposed in all of the Co1–Co1 pairs at 4.06 Å and none at 9.66 Å)", "energy_meV_per_magnetic_atom": -25}, {"order": "spins opposed in all of the Co1–Co1 pairs at 4.06 Å and all at 9.66 Å", "energy_meV_per_magnetic_atom": -18.6}, {"order": "spins opposed in none of the Co1–Co1 pairs at 4.06 Å and all at 9.66 Å", "energy_meV_per_magnetic_atom": -4.7}, {"order": "parallel spins", "energy_meV_per_magnetic_atom": 0}]}, "structure": {"cell": {"a": 4.058, "c": 9.685}, "sites": [["Y", "2g", 0, 0.5, 0.2543], ["Co", "1a", 0, 0, 0], ["Co", "2g", 0, 0.5, 0.6212], ["Cu", "1b", 0.5, 0.5, 0], ["Ge", "1c", 0.5, 0.5, 0.5], ["Ge", "1d", 0, 0, 0.5], ["Ge", "2g", 0, 0.5, 0.8587]], "relaxed_in": "r²SCAN", "starting_structure": "a calculated one from the Alexandria database"}, "ground_state": {"method": "r²SCAN", "program": "dft", "energy_above_hull_meV_per_atom": 59}, "notes_on_the_results": {"notes": ["By their coarse meshes of k-points, the list's energies can be several meV off.", "Spins are opposed in all of the Co1–Co1 pairs at 4.06 Å and in none at 5.74 Å. The spins form alternating (110) layers, 2.9 Å apart.", "This is the lowest state found from seven collinear starts. The list's distances and energies, per magnetic atom, are from rougher runs with fewer k-points, on the structure relaxed from parallel spins. With the two compared states relaxed and with the full k-points, this state lies 26 meV per magnetic atom below parallel spins. The list leaves out further states, from +70 up. The atoms that count as magnetic here are 1/3 of the Co."]}}